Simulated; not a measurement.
{"fragment": "Ni(cyclo[CCHCHCHCH])(CH2CHCH2)", "formula": "NiC8H9", "covered_by": "Al*, 12 in the cell, or 12.8 a nm²", "face": "NiAl(110)", "about": "Part of a network of reactions for the thermal atomic layer deposition of NiAl on itself. The slab was cut from the crystal at rev-vdW-DF2's lattice (a = 2.881 Å), and is 6.2 Å thick, with its lowest 50% of atoms held and Al and Ni outermost. In rev-vdW-DF2 it had the lowest surface energy of 8 endings of 5 low-index faces that aren't polar, each in its smallest cell, at chemical potentials midway between those of the film's equilibria with its two neighbouring solids. In rev-vdW-DF2's tests of this slab with Cl, CO and an adatom, a finer k-mesh than the energies' moved an energy of adsorption by up to 0.02 eV (1.2%), a wider cell (where the site was the same) by 0.01 eV (1.1%), and more held layers by 0.04 eV (2.9%), where the percentages are of those energies' mean size.", "method": "Plane-wave PAW DFT in our DFT code. rev-vdW-DF2 made the structures and vibrations, from starts that learned potentials proposed, and r²SCAN+rVV10, optB88-vdW and RPBE are single points on those structures. optB88-vdW is close kin to rev-vdW-DF2, so their agreement shows little. RPBE has no dispersion, so it binds large fragments too weakly, to the slab and to each other. A star marks what is adsorbed. Energies are electronic, with no zero-point energy unless they say so. PET-MAD ran with D3 dispersion. The slab is Al32Ni32, with its lowest 32 atoms held, in a cell of 0.94 nm² by 25 Å, with a dipole correction. Its k-mesh is 2×2 shifted for structures and 3×3 for energies, which are extrapolated from a Gaussian smearing of 0.2 eV. Each energy had a search for lower electronic states. rev-vdW-DF2's also tested for a magnet, and the other methods have spin only where it found one. In a bond or a structure the slab's atoms are marked (s) and the layer's (l), and z is from the slab's highest atom under the layer alone. Atoms count as bonded within 1.22 times the sum of their covalent radii plus 0.1 Å, and hollows of different stacking aren't told apart. Wavenumbers are with the slab held still, so by the reduced mass the stretch of a bond to one of its atoms is too low, by up to about half where that atom is much the lighter. The layer is held still too, so the stretch of a heavy atom's bond to one of its light atoms can be several times too low. The layer serves as the surface. Its atoms stay near their places in the lowest arrangement found in which all touch the slab, and none of the slab's moves by over about 1.8 Å. Each energy is taken against that layer alone. Whatever the equation names is added to the whole layer. Whether such a layer would form, or last at a process's temperature, isn't tested here.", "the_layer_alone_in_rev-vdW-DF2": {"copies_by_their_bonds": {"Al to 2 Al and 2 Ni": 8, "Al to 2 Al": 4}, "contacts_of_bonding_length_between_copies": {"Al–Al": 24}}, "known_errors": ["Against 9 binding energies of H, O and small molecules on Ru, Rh and Ir, derived from measurements, the mean absolute error was 0.33 eV (29% of the mean size) in rev-vdW-DF2, 0.49 (43%) in r²SCAN+rVV10, 0.33 (29%) in optB88-vdW and 0.29 (25%) in RPBE. In rev-vdW-DF2, all of them were too strong. RPBE's error is mostly that of NH₃ and two alkanes, which it binds too weakly or not at all. In rev-vdW-DF2, 7 differences between them of over 0.2 eV (0.61 on average) were 25% off, and 100% had the right sign. So rev-vdW-DF2 missed our pass mark (0.2 eV and 25%, with differences under 50% off and 85% right in sign). Trends between faces are barely tested. No measured case had a halogen, a precursor or a large ligand, or was on Mo or a compound.", "In all 26 whole reactions that were checked against tabulated enthalpies (of metal halides, carbonyls and RuO₄), all four methods put the way from the gaseous precursor to the film too far uphill, by a mean 1.6 to 1.9 eV a molecule (47% to 57% of the mean size). Their spread doesn't show this error, and how it's shared among the steps is unknown.", "That check is of clean faces. Among spectators only two values were checked, water's binding among O on Ru and CO's barrier to burning among O on Rh (with 0.44 of a layer, against the measured 0.5), and the mean absolute error was 0.18 eV (20% of the mean size) in rev-vdW-DF2, 0.33 (37%) in r²SCAN+rVV10, 0.18 (21%) in optB88-vdW and 0.27 (30%) in RPBE. These are too few for a pass.", "A lower arrangement may exist. A fragment that is no step's reactant has seldom had such a start.", "Of 161 random states and tops on covered faces, a search twice as long from another seed found one lower by over 0.1 eV for 29 (18%), by 1.12 eV at most, and only a higher one for 25. It found one for 1 of the 2 that had none.", "In 14 random cases with no spin in the narrower cells, VASP's r²SCAN+rVV10 gave the saddles' heights over their two ends within 0.008 eV of this program's on average (1.0% of their mean size), and 0.04 eV at worst."], "search": "The learned potential PET-MAD relaxed 112 starts, and then 96 changes to the lowest. Another learned potential relaxed the lowest again, with more starts. DFT relaxed 6 of the proposed structures.", "reaction": "Ni(solid) + 8 CH4(g) → Ni(cyclo[CCHCHCHCH])(CH2CHCH2)* + 11.5 H2(g)", "its_energy_eV": {"covered": {"rev-vdW-DF2": 7.95, "r²SCAN+rVV10": 9.15, "optB88-vdW": 7.8, "RPBE": 10.04, "range": "2.24 eV, 26% of their mean size (1.35 eV without RPBE)", "signs": "agree"}, "clean": {"rev-vdW-DF2": 8.69, "r²SCAN+rVV10": 9.64, "optB88-vdW": 8.71, "RPBE": 11.13}}, "rise_from_the_clean_face_eV": {"rev-vdW-DF2": -0.74, "r²SCAN+rVV10": -0.49, "optB88-vdW": -0.91, "RPBE": -1.09, "range": "0.60 eV, 74% of their mean size (0.42 eV without RPBE)", "signs": "agree"}, "in_rev-vdW-DF2": {"bonded": "Ni to 5 Al; C to 1 Al (×5)", "bonded_on_the_clean_face": "Ni to 2 Al and 2 Ni; C to 1 Ni (×3); C to 1 Al", "bonds_to_the_slab_Å": {"Ni1–Al(l)": [2.48, 2.55, 2.59, 2.59, 2.76], "C2–Al(l)": [2.03], "C10–Al(l)": [2.09], "C11–Al(l)": [2.28], "C15–Al(l)": [2.52], "C17–Al(l)": [2.39]}, "own_bonds_Å": {"Ni1–C5": 2.32, "C2–C5": 1.47, "Ni1–C7": 2.18, "C5–C7": 1.39, "Ni1–C10": 2.03, "C10–C11": 1.46, "C11–C13": 1.42, "C13–C15": 1.41, "C10–C17": 1.43, "C15–C17": 1.44}, "bader_charge_e": "not given, as its basins were doubtful", "work_function_eV": {"the_layer_alone": 4.4, "with_it": 3.92}, "structure_Å": "Ni1 0.00 0.00 3.32; C2 1.64 1.82 5.34; H3 1.30 2.71 5.88; H4 2.69 1.58 5.59; C5 0.73 0.68 5.42; H6 -0.28 0.87 5.78; C7 1.06 -0.64 5.11; H8 0.42 -1.45 5.43; H9 2.11 -0.90 4.94; C10 -1.82 -0.47 4.08; C11 -2.22 -1.78 4.59; H12 -1.51 -2.56 4.89; C13 -3.55 -1.70 5.09; H14 -4.09 -2.51 5.58; C15 -4.05 -0.42 4.83; H16 -4.98 -0.01 5.23; C17 -2.99 0.34 4.23; H18 -3.04 1.42 4.01; Al(l) 1.55 2.07 3.32; Al(l) -0.81 2.08 2.00; Al(l) -2.12 -0.10 2.04; Al(l) 2.16 -0.25 1.98; Al(l) 0.49 -2.39 2.03; Al(l) -2.21 -2.76 2.54; Al(l) -5.10 -0.34 2.54"}, "doubts": ["Some of these results are doubtful; see the notes after them."], "notes_on_the_results": {"doubts": ["Ni(cyclo[CCHCHCHCH])(CH2CHCH2)* moves an atom of the slab or the layer by 0.86 Å, so it doesn't simply lie on the face as that was cut.", "Ni(cyclo[CCHCHCHCH])(CH2CHCH2)* has a ring that lies on the surface, and holds its Ni by only one carbon, so it's well on the way to splitting.", "In rev-vdW-DF2 3 of 6 starts of Ni(cyclo[CCHCHCHCH])(CH2CHCH2)* didn't stay as they were. The lowest of those became Ni(CH2CHCH2)* + cyclo[CCHCHCHCH]*, 0.07 eV below the given state, which may be short-lived.", "Ni(cyclo[CCHCHCHCH])(CH2CHCH2)* on the clean face has a ring that lies on the slab, and holds its Ni by only one carbon, so it's well on the way to splitting."]}, "run_times": ["a search for a fragment's layers with the learned potential PET-MAD (84 atoms): 852 s on 16 vCPUs (AMD EPYC).", "anneals by molecular dynamics, and relaxations with a learned potential, and not DFT (76 atoms): 113 s on one shared H100.", "relaxations with a learned potential, and not DFT, 2 runs (76 to 94 atoms): 1 to 36 s each on one shared H100.", "rev-vdW-DF2 relaxation of a slab in our DFT code, 11 runs (76 to 94 atoms): 21 to 736 s each on 16 vCPUs (AMD EPYC, Intel Xeon).", "rev-vdW-DF2 single point on a slab in our DFT code, with a search for lower electronic states, 4 runs (76 to 94 atoms): 26 to 529 s each on 16 vCPUs (AMD EPYC, Intel Xeon).", "a search for a fragment's poses with the learned potential PET-MAD (94 atoms): 946 s on 16 vCPUs (AMD EPYC).", "r²SCAN+rVV10 single point on a slab in our DFT code, with a search for lower electronic states, 2 runs (76 to 94 atoms): 96 to 98 s each on 16 vCPUs (AMD EPYC).", "optB88-vdW single point on a slab in our DFT code, with a search for lower electronic states, 2 runs (76 to 94 atoms): 38 to 43 s each on 16 vCPUs (AMD EPYC, Intel Xeon).", "RPBE single point on a slab in our DFT code, with a search for lower electronic states, 2 runs (76 to 94 atoms): 23 to 30 s each on 16 vCPUs (AMD EPYC).", "rev-vdW-DF2 force constants of an adsorbate by finite differences in our DFT code, 3 runs (94 atoms): 348 to 516 s each on 16 vCPUs (AMD EPYC)."]}